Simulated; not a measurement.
{"formula": "RbGeI3", "space_group": "P2_12_12_1", "property": "infrared spectrum", "method": {"name": "r²SCAN+rVV10, from the harmonic vibrations at Γ and the Born charges, with the response to a field in r²SCAN", "program": "dft", "known_error": "In our tests of r²SCAN on 200 measured infrared and Raman lines of 41 crystals, half of the frequencies were within 1.6% and nine in ten within 7%, soft ones worst, but no intensity was compared with a measurement."}, "notes": ["By symmetry, the optical modes are 15A, seen in Raman spectra alone; and 14B1 + 14B2 + 14B3, seen in both Raman and infrared spectra.", "Only a few kinds of bond are examined in naming a mode's motion, so it may also stretch others.", "The lines are at their harmonic, transverse frequencies. Stability away from Γ wasn't calculated. Intensities are areas, averaged over directions and for a mole of the formula as it's written. A relative one has the largest as 100, and is null where symmetry forbids the line. Brackets give the direction of the field that is absorbed. Only the main shares of the kinetic energy are given.", "The values leave out spin–orbit coupling.", "The remaining notes are on the crystal's structure and ground state.", "The gap of a halide in r²SCAN+rVV10 is typically 25 to 35% too narrow, by our tests.", "With spin–orbit coupling a gap in r²SCAN+rVV10 is usually too narrow, so it needn't be nearer the real one than the gap without."], "caution": "The crystal's structure or ground state is in some doubt; see the notes after the results.", "values": {"infrared_active_lines": 42, "strongest_line_cm-1": 44, "its_intensity_km_per_mol": 244, "total_intensity_km_per_mol": 796, "highest_polar_longitudinal_frequency_cm-1": 172, "lines": [{"frequency_cm-1": 24, "symmetry": "B1 (∥ c)", "relative_intensity": 0, "raman_active": true, "kinetic_energy": "I 79%, Ge 18%"}, {"frequency_cm-1": 25, "symmetry": "A", "relative_intensity": null, "raman_active": true, "kinetic_energy": "I 61%, Rb 34%"}, {"frequency_cm-1": 27, "symmetry": "A", "relative_intensity": null, "raman_active": true, "kinetic_energy": "I 77%, Ge 19%"}, {"frequency_cm-1": 31, "symmetry": "B1 (∥ c)", "relative_intensity": 0, "raman_active": true, "kinetic_energy": "I 57%, Rb 23%, Ge 19%"}, {"frequency_cm-1": 34, "symmetry": "B2 (∥ b)", "relative_intensity": 2, "raman_active": true, "kinetic_energy": "I 73%, Rb 22%"}, {"frequency_cm-1": 35, "symmetry": "B3 (∥ a)", "relative_intensity": 2, "raman_active": true, "kinetic_energy": "I 72%, Ge 16%"}, {"frequency_cm-1": 37, "symmetry": "B2 (∥ b)", "relative_intensity": 0, "raman_active": true, "kinetic_energy": "Ge 57%, I 40%"}, {"frequency_cm-1": 37, "symmetry": "A", "relative_intensity": null, "raman_active": true, "kinetic_energy": "I 47%, Ge 38%", "motion": "stretches Ge–I"}, {"frequency_cm-1": 40, "symmetry": "A", "relative_intensity": null, "raman_active": true, "kinetic_energy": "I 51%, Ge 28%, Rb 22%", "motion": "stretches Ge–I"}, {"frequency_cm-1": 40, "symmetry": "B1 (∥ c)", "relative_intensity": 3, "raman_active": true, "kinetic_energy": "I 80%"}, {"frequency_cm-1": 42, "symmetry": "B2 (∥ b)", "relative_intensity": 1, "raman_active": true, "kinetic_energy": "I 77%, Ge 18%"}, {"frequency_cm-1": 44, "symmetry": "B3 (∥ a)", "relative_intensity": 100, "raman_active": true, "kinetic_energy": "I 53%, Ge 37%", "motion": "stretches Ge–I"}, {"frequency_cm-1": 44, "symmetry": "B1 (∥ c)", "relative_intensity": 0, "raman_active": true, "kinetic_energy": "I 49%, Ge 27%, Rb 23%"}, {"frequency_cm-1": 46, "symmetry": "B3 (∥ a)", "relative_intensity": 8, "raman_active": true, "kinetic_energy": "I 41%, Rb 29%, Ge 29%"}, {"frequency_cm-1": 48, "symmetry": "A", "relative_intensity": null, "raman_active": true, "kinetic_energy": "I 88%"}, {"frequency_cm-1": 48, "symmetry": "B2 (∥ b)", "relative_intensity": 0, "raman_active": true, "kinetic_energy": "I 58%, Rb 40%"}, {"frequency_cm-1": 50, "symmetry": "B3 (∥ a)", "relative_intensity": 11, "raman_active": true, "kinetic_energy": "I 64%, Rb 20%, Ge 16%"}, {"frequency_cm-1": 52, "symmetry": "B2 (∥ b)", "relative_intensity": 0, "raman_active": true, "kinetic_energy": "I 76%, Rb 16%", "motion": "stretches Ge–I"}, {"frequency_cm-1": 54, "symmetry": "B3 (∥ a)", "relative_intensity": 0, "raman_active": true, "kinetic_energy": "I 78%"}, {"frequency_cm-1": 57, "symmetry": "B1 (∥ c)", "relative_intensity": 0, "raman_active": true, "kinetic_energy": "I 54%, Ge 40%", "motion": "stretches Ge–I"}, {"frequency_cm-1": 58, "symmetry": "A", "relative_intensity": null, "raman_active": true, "kinetic_energy": "I 64%, Rb 21%"}, {"frequency_cm-1": 59, "symmetry": "B2 (∥ b)", "relative_intensity": 0, "raman_active": true, "kinetic_energy": "Rb 48%, I 38%"}, {"frequency_cm-1": 60, "symmetry": "A", "relative_intensity": null, "raman_active": true, "kinetic_energy": "I 61%, Rb 31%"}, {"frequency_cm-1": 60, "symmetry": "B1 (∥ c)", "relative_intensity": 0, "raman_active": true, "kinetic_energy": "Rb 71%, I 24%"}, {"frequency_cm-1": 61, "symmetry": "A", "relative_intensity": null, "raman_active": true, "kinetic_energy": "Rb 57%, I 35%"}, {"frequency_cm-1": 62, "symmetry": "B2 (∥ b)", "relative_intensity": 0, "raman_active": true, "kinetic_energy": "I 55%, Rb 30%"}, {"frequency_cm-1": 64, "symmetry": "B3 (∥ a)", "relative_intensity": 4, "raman_active": true, "kinetic_energy": "I 72%, Rb 19%"}, {"frequency_cm-1": 67, "symmetry": "A", "relative_intensity": null, "raman_active": true, "kinetic_energy": "I 88%"}, {"frequency_cm-1": 67, "symmetry": "B3 (∥ a)", "relative_intensity": 3, "raman_active": true, "kinetic_energy": "I 73%, Rb 25%"}, {"frequency_cm-1": 71, "symmetry": "B3 (∥ a)", "relative_intensity": 3, "raman_active": true, "kinetic_energy": "I 65%, Rb 27%"}, {"frequency_cm-1": 72, "symmetry": "B1 (∥ c)", "relative_intensity": 0, "raman_active": true, "kinetic_energy": "I 95%"}, {"frequency_cm-1": 73, "symmetry": "B2 (∥ b)", "relative_intensity": 9, "raman_active": true, "kinetic_energy": "Rb 61%, I 38%"}, {"frequency_cm-1": 74, "symmetry": "B1 (∥ c)", "relative_intensity": 0, "raman_active": true, "kinetic_energy": "I 57%, Rb 40%"}, {"frequency_cm-1": 75, "symmetry": "B3 (∥ a)", "relative_intensity": 14, "raman_active": true, "kinetic_energy": "Rb 50%, I 44%"}, {"frequency_cm-1": 77, "symmetry": "A", "relative_intensity": null, "raman_active": true, "kinetic_energy": "Rb 55%, I 39%"}, {"frequency_cm-1": 78, "symmetry": "B1 (∥ c)", "relative_intensity": 12, "raman_active": true, "kinetic_energy": "Rb 67%, I 32%"}, {"frequency_cm-1": 79, "symmetry": "B2 (∥ b)", "relative_intensity": 5, "raman_active": true, "kinetic_energy": "I 85%"}, {"frequency_cm-1": 80, "symmetry": "B3 (∥ a)", "relative_intensity": 5, "raman_active": true, "kinetic_energy": "I 66%, Rb 31%"}, {"frequency_cm-1": 81, "symmetry": "A", "relative_intensity": null, "raman_active": true, "kinetic_energy": "I 80%"}, {"frequency_cm-1": 82, "symmetry": "B1 (∥ c)", "relative_intensity": 0, "raman_active": true, "kinetic_energy": "I 79%, Rb 16%"}, {"frequency_cm-1": 84, "symmetry": "B2 (∥ b)", "relative_intensity": 0, "raman_active": true, "kinetic_energy": "I 69%, Rb 29%"}, {"frequency_cm-1": 84, "symmetry": "A", "relative_intensity": null, "raman_active": true, "kinetic_energy": "I 57%, Rb 42%"}, {"frequency_cm-1": 84, "symmetry": "B3 (∥ a)", "relative_intensity": 5, "raman_active": true, "kinetic_energy": "I 58%, Rb 37%"}, {"frequency_cm-1": 85, "symmetry": "B2 (∥ b)", "relative_intensity": 0, "raman_active": true, "kinetic_energy": "I 80%, Rb 18%"}, {"frequency_cm-1": 90, "symmetry": "B1 (∥ c)", "relative_intensity": 2, "raman_active": true, "kinetic_energy": "I 84%"}, {"frequency_cm-1": 99, "symmetry": "B1 (∥ c)", "relative_intensity": 3, "raman_active": true, "kinetic_energy": "I 89%"}, {"frequency_cm-1": 101, "symmetry": "A", "relative_intensity": null, "raman_active": true, "kinetic_energy": "I 91%"}, {"frequency_cm-1": 101, "symmetry": "B2 (∥ b)", "relative_intensity": 0, "raman_active": true, "kinetic_energy": "I 90%"}, {"frequency_cm-1": 103, "symmetry": "B3 (∥ a)", "relative_intensity": 13, "raman_active": true, "kinetic_energy": "I 87%"}, {"frequency_cm-1": 131, "symmetry": "B2 (∥ b)", "relative_intensity": 56, "raman_active": true, "kinetic_energy": "Ge 74%, I 25%", "motion": "stretches Ge–I"}, {"frequency_cm-1": 136, "symmetry": "A", "relative_intensity": null, "raman_active": true, "kinetic_energy": "Ge 61%, I 38%", "motion": "stretches Ge–I"}, {"frequency_cm-1": 136, "symmetry": "B1 (∥ c)", "relative_intensity": 35, "raman_active": true, "kinetic_energy": "Ge 68%, I 29%", "motion": "stretches Ge–I"}, {"frequency_cm-1": 140, "symmetry": "B3 (∥ a)", "relative_intensity": 0, "raman_active": true, "kinetic_energy": "Ge 66%, I 31%", "motion": "stretches Ge–I"}, {"frequency_cm-1": 151, "symmetry": "B1 (∥ c)", "relative_intensity": 21, "raman_active": true, "kinetic_energy": "Ge 79%, I 20%", "motion": "stretches Ge–I"}, {"frequency_cm-1": 153, "symmetry": "A", "relative_intensity": null, "raman_active": true, "kinetic_energy": "Ge 77%, I 22%", "motion": "stretches Ge–I"}, {"frequency_cm-1": 163, "symmetry": "B3 (∥ a)", "relative_intensity": 0, "raman_active": true, "kinetic_energy": "Ge 73%, I 26%", "motion": "stretches Ge–I"}, {"frequency_cm-1": 170, "symmetry": "B2 (∥ b)", "relative_intensity": 0, "raman_active": true, "kinetic_energy": "Ge 75%, I 24%", "motion": "stretches Ge–I"}]}, "structure": {"cell": {"a": 4.482, "b": 10.151, "c": 16.785}, "sites": [["Rb", "4a", 0.0046, 0.1717, 0.3295], ["Ge", "4a", 0.0304, 0.4088, 0.9383], ["I", "4a", 0.0081, 0.7751, 0.3874], ["I", "4a", 0.0068, 0.5412, 0.7899], ["I", "4a", 0.0119, 0.417, 0.5014]], "relaxed_in": "r²SCAN+rVV10", "starting_structure": "a calculated one from the Materials Project"}, "ground_state": {"method": "r²SCAN+rVV10", "program": "dft", "energy_above_hull_meV_per_atom": 0, "magnetic_order": "none"}, "notes_on_the_results": {"notes": ["The Born charges, as means over directions and each element's atoms, are 1.35 for Rb, 3.43 for Ge and −1.59 for I. A line's dipole needn't follow from the mean Born charges, since their principal values run from 2.23 to 4.70 for Ge and from −2.75 to −0.61 for I.", "The remaining notes are on the crystal's structure and ground state.", "The ground state's band edges weren't searched for again with spin–orbit coupling, so its gap with that may be too wide."]}, "run_times": {"this_property": ["r²SCAN+rVV10 finite-difference Γ-point phonons with their ground state (20 atoms, 20 k-points): 6.3 min on 16 vCPUs (Intel Xeon).", "r²SCAN DFPT permittivity and Born charges with their ground state (20 atoms, 20 k-points, further k-points of its own for the field's response): 98 s on 16 vCPUs (Intel Xeon).", "Together these used 2.1 vCPU-hours."]}}